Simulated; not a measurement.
{"formula": "Ba2Sr4Ca3", "space_group": "C2/m", "property": "Bader charges", "method": {"name": "r²SCAN, with Bader's analysis of the density", "program": "our DFT code", "known_error": "In our tests on over 100 crystals, our DFT code's and VASP's mean charges of an element differed by 0.01 e in the median, and by about 0.3 e at most, in perchlorates, where our DFT code's match a calculation with all the electrons."}, "notes": ["Sites are numbered by element in the order of the structure's list, and are given only where an element's atoms differ by 0.05 e or more.", "A Bader charge is not an oxidation state: in a salt it's usually smaller, and in an alloy it also counts how the atoms share the space.", "Our own script averages the atoms' charges, and gives any maximum of the density on a bond between two like atoms of a non-metal or metalloid to those atoms.", "Electrons between the atoms, as in an electride, count as an atom's unless the density has a maximum there."], "caution": "The crystal's structure or ground state is in some doubt; see the notes after the results.", "values": {"mean_charges_e": {"Ba": 0.42, "Sr": 0.56, "Ca": -1.02}, "charges_of_unlike_sites_e": {"Sr1": 0.36, "Sr2": 0.76, "Ca1": -0.94, "Ca2": -1.06}, "mean_basin_volumes_Å3": {"Ba": 49.5, "Sr": 42.3, "Ca": 70.8}}, "structure": {"cell": {"a": 20.171, "b": 4.743, "c": 10.691, "beta": 110.02}, "sites": [["Ba", "4i", 0.3392, 0, 0.0135], ["Sr", "4i", 0.2261, 0, 0.3338], ["Sr", "4i", 0.4475, 0, 0.6705], ["Ca", "2a", 0, 0, 0], ["Ca", "4i", 0.108, 0, 0.6534]], "relaxed_in": "r²SCAN", "starting_structure": "a calculated one from the Alexandria database"}, "ground_state": {"method": "r²SCAN", "program": "our DFT code", "energy_above_hull_meV_per_atom": 47, "magnetic_order": "none", "kind_of_order_is_decided_in_this_method": false}, "notes_on_the_results": {"notes": ["The remaining notes are on the crystal's structure and ground state.", "Another structure of this formula, one from Alexandria in space group Fmmm, lies 17 meV per atom below the crystal.", "A rougher run with a net moment of 1 μB held in the primitive cell lay 21 meV per atom lower, so a state with moments probably lies lower."]}, "run_times": {"this_property": ["Our DFT code, r²SCAN single point with Bader charges (9 atoms, 192 k-points): 14 s on 16 vCPUs (AMD EPYC)."]}}